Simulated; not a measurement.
{"step": "SiBr2Cl2* → SiBr2Cl* + Cl*", "face": "TaSi₂(10-12)", "about": "Part of a network of reactions for the thermal atomic layer deposition of TaSi2 on itself. The slab was cut from the crystal at rev-vdW-DF2's lattice (a = 4.800, c = 6.586 Å), and is 7.6 Å thick, with its lowest 52% of atoms held and Si outermost. In rev-vdW-DF2 it had the lowest surface energy of 24 endings of 6 low-index faces that aren't polar, each in its smallest cell, at chemical potentials midway between those of the film's equilibria with its two neighbouring solids. In rev-vdW-DF2's tests of this slab with Cl, CO and an adatom, a finer k-mesh than the energies' moved an energy of adsorption by up to 0.009 eV (0.6%), a wider cell (where the site was the same) by 0.01 eV (0.7%), and more held layers by 0.06 eV (3.8%), where the percentages are of those energies' mean size.", "method": "Plane-wave PAW DFT in our DFT code. rev-vdW-DF2 made the structures and vibrations, from starts that learned potentials proposed, and r²SCAN+rVV10, optB88-vdW and RPBE are single points on those structures. optB88-vdW is close kin to rev-vdW-DF2, so their agreement shows little, and RPBE has no dispersion, so it binds large fragments too weakly. A star marks what is adsorbed. Each fragment is alone in its cell on a clean face, where a film that grows is crowded and rough. Energies are electronic, with no zero-point energy unless they say so. The slab is Ta27Si60, with its lowest 45 atoms held, in a cell of 1.53 nm² by 27.5 Å, with a dipole correction. Its k-mesh is 2×2 shifted for structures and 3×3 shifted for energies, which are extrapolated from a Gaussian smearing of 0.2 eV. Each energy had a search for lower electronic states. rev-vdW-DF2's also tested for a magnet, and the other methods have spin only where it found one. Wavenumbers are with the slab held still, so by the reduced mass the stretch of a bond to one of its atoms is too low, by up to about half where that atom is much the lighter. Reactants and products are each at their lowest found, and apart, from runs that aren't among those timed here. For a metal complex that any cycle doses, a whole silane, H2, O2, O3 and N2O, that is only among the forms in which it lands from the gas. Free molecules and solids were relaxed in rev-vdW-DF2 too, in cells and meshes of their own, and each method has one cutoff for them and the slab. Atoms count as bonded within 1.22 times the sum of their covalent radii plus 0.1 Å, and hollows of different stacking aren't told apart.", "search": "The learned potential PET-MAD began 18 scans and 40 guesses with the bonds half made, and refined the lowest, which it also tried at 24 other places. Another learned potential climbed from 32 copies of the lowest tops. DFT tried 2 of the lowest paths, and a lower one may exist. Moves between sites and conformers are taken to be faster than the step. One calculator jumped between all these structures, which is the likely cause of any warning on its trajectory's energy.", "known_errors": ["Against 15 barriers of small molecules on Ru, Rh, Ir and NiAl, derived from measurements (three are those of functionals that match molecular beams, one of them RPBE), the mean absolute error was 0.41 eV (46% of the mean size) in rev-vdW-DF2, 0.50 (55%) in r²SCAN+rVV10, 0.35 (39%) in optB88-vdW and 0.16 (18%) in RPBE. On average rev-vdW-DF2 put the 7 from the gas 0.56 eV (77%) too low, the 5 splittings on the surface 0.29 eV (31%) too low and the 3 recombinations 0.28 eV (22%) too high. In rev-vdW-DF2, 29 differences between them of over 0.2 eV (0.87 on average) were 58% off, and 86% had the right sign. So rev-vdW-DF2 missed our pass mark (0.2 eV and 25%, with differences under 50% off and 85% right in sign). RPBE met it. Trends between faces are barely tested. No measured case had a halogen, a precursor or a large ligand, or was on Mo or a silicide.", "A random 162 steps were searched again on PET-MAD alone, about three times as hard and from another seed. In rev-vdW-DF2 its top was over 0.1 eV lower (about 14% of a typical barrier) in 24, and that much higher in 11. Only 10 of the lower ones were converged saddles that lead to the products, and those were at most 0.5 eV lower.", "As a test of the program alone, VASP made r²SCAN+rVV10 single points on the same structures for 1099 steps of smaller fragments without spin. Its barriers differed from our DFT code's by a mean 0.004 eV (0.6% of their mean size), and by at most 0.03."], "outcome": "The top is a saddle that was converged on DFT's forces, with a negative curvature along its mode. DFT relaxations from its two sides gave the structures before and after it. Those could stop at 0.05 eV/Å, so either may be a shelf and no true minimum.", "top_above_the_reactants_eV": {"rev-vdW-DF2": 0.59, "r²SCAN+rVV10": 0.73, "optB88-vdW": 0.64, "RPBE": 0.95, "range": "0.36 eV, 49% of their mean size (0.14 eV without RPBE)"}, "top_above_the_free_molecule_eV": {"rev-vdW-DF2": 0.12, "r²SCAN+rVV10": 0.25, "optB88-vdW": 0.05, "RPBE": 1.2, "range": "1.15 eV, 284% of their mean size (0.20 eV without RPBE)", "signs": "agree"}, "reaction_energy_eV": {"rev-vdW-DF2": -1.22, "r²SCAN+rVV10": -1.18, "optB88-vdW": -1.08, "RPBE": -0.64, "range": "0.58 eV, 56% of their mean size (0.14 eV without RPBE)", "signs": "agree"}, "rates": {"about": "By transition-state theory, at kT/h over the highest in free energy of the top and the two sides, with no tunnelling, diffusion or count of equivalent paths. Where two fragments meet, a constant is per site, and is to be multiplied by both coverages. The adsorbate's atoms vibrate harmonically on a rigid slab, with imaginary modes and those under 50 cm⁻¹ raised to that, which understates the entropy of what is loosely bound.", "°C": [200, 300, 400], "forward": {"rev-vdW-DF2_zero_point_change_to_the_top_eV": -0.03, "rev-vdW-DF2_prefactor_over_the_top_at_300_°C_per_s": "2.2e+12", "log10_rate_constant_per_s": {"rev-vdW-DF2": [6.3, 7.3, 8.1], "r²SCAN+rVV10": [4.8, 6.1, 7.1], "optB88-vdW": [5.8, 6.9, 7.8], "RPBE": [2.5, 4.2, 5.4], "range": [3.8, 3.1, 2.7], "range_without_RPBE": [1.5, 1.2, 1.0]}}, "backward": {"rev-vdW-DF2_zero_point_change_to_the_top_eV": 0.0, "rev-vdW-DF2_prefactor_over_the_top_at_300_°C_per_s": "3.8e+12", "log10_rate_constant_per_s": {"rev-vdW-DF2": [-6.8, -3.4, -1.0], "r²SCAN+rVV10": [-7.8, -4.3, -1.8], "optB88-vdW": [-5.8, -2.6, -0.3], "RPBE": [-4.3, -1.4, 0.7], "range": [3.5, 2.9, 2.5], "range_without_RPBE": [2.0, 1.7, 1.5]}}, "from_the_gas": {"about": "Of an ideal gas that is trapped at every collision, and then either leaves or takes this step, on 15 sites a nm².", "collisions_per_site_and_s_at_10_Pa": [5000.0, 4600.0, 4200.0], "log10_chance_per_collision": {"rev-vdW-DF2": [-6.3, -5.9, -5.5], "r²SCAN+rVV10": [-7.7, -7.0, -6.5], "optB88-vdW": [-5.5, -5.2, -5.0], "RPBE": [-17.8, -15.4, -13.7], "range": [12.3, 10.2, 8.7], "range_without_RPBE": [2.2, 1.8, 1.5]}}}, "in_rev-vdW-DF2": {"apart": {"SiBr2Cl2*": "no bond to the slab", "Cl*": "Cl to 1 Si and 1 Ta", "SiBr2Cl*": "Si to 1 Ta; Br to 1 Ta"}, "along_the_path": {"before": {"eV_against_the_top_on_the_structures_mesh": -0.52, "parting_Si2–Cl3_Å": 2.04, "bonded": "no bond to the slab"}, "top": {"eV_against_the_top_on_the_structures_mesh": 0.0, "parting_Si2–Cl3_Å": 2.26, "bonded": "Cl to 1 Ta"}, "after": {"eV_against_the_top_on_the_structures_mesh": -1.56, "parting_Si2–Cl3_Å": 3.91, "bonded": "Si to 1 Si; Cl to 1 Si and 1 Ta"}}, "at_the_top": {"bonds_to_the_slab_Å": {"Cl3–Ta(s)": [2.67]}, "own_bonds_Å": {"Cl1–Si2": 2.08, "Si2–Cl3": 2.26, "Si2–Br4": 2.25, "Si2–Br5": 2.23}, "bader_charge_e": -0.34, "bader_charges_e": {"Cl1": -0.71, "Si2": 2.27, "Cl3": -0.68, "Br4": -0.6, "Br5": -0.61}, "work_function_eV": {"clean": 4.94, "with_it": 5.09}, "d_band_centre_of_the_bonded_atoms_when_clean_eV": 0.61, "largest_move_of_a_slab_atom_Å": 0.15, "wavenumbers_cm-1": "86i 14 22 35 54 65 93 102 140 153 193 230 379 437 487", "structure_Å": "Cl1 0.00 0.00 4.38; Si2 -0.60 -1.04 2.69; Cl3 0.92 0.01 1.39; Br4 -2.83 -0.67 2.74; Br5 -0.10 -3.16 3.14; Ta(s) 1.41 -0.70 -1.14"}}, "notes": ["SiBr2Cl2* is taken as it lands from the gas, with no full bond from its Si to the slab. A form with one may be much lower, and may be the one in which it lands on another face.", "In RPBE the reactant lies above the free molecule at this structure, so that method's rates here mean little."], "run_times": ["a search for a fragment's poses with the learned potential PET-MAD (92 atoms): 923 s on 16 vCPUs (AMD EPYC).", "a search for a step's saddles with the learned potential PET-MAD (92 atoms): 2,918 s on 16 vCPUs (AMD EPYC).", "rev-vdW-DF2 search for a saddle and its ends in our DFT code, with the learned potential PET-MAD choosing the steps, 2 runs (92 atoms): 992 to 1,309 s each on 16 vCPUs (AMD EPYC).", "rev-vdW-DF2 relaxation of a slab in our DFT code (87 atoms): 36 s on 16 vCPUs (AMD EPYC).", "rev-vdW-DF2 single point on a slab in our DFT code, with a search for lower electronic states, 3 runs (87 to 92 atoms): 43 to 578 s each on 16 vCPUs (AMD EPYC).", "r²SCAN+rVV10 single point on a slab in our DFT code, with a search for lower electronic states, 2 runs (87 to 92 atoms): 309 to 354 s each on 16 vCPUs (AMD EPYC).", "optB88-vdW single point on a slab in our DFT code, with a search for lower electronic states, 2 runs (87 to 92 atoms): 106 to 112 s each on 16 vCPUs (AMD EPYC).", "RPBE single point on a slab in our DFT code, with a search for lower electronic states, 2 runs (87 to 92 atoms): 67 to 79 s each on 16 vCPUs (AMD EPYC).", "searches for saddles and their ends with a learned potential, and not DFT (92 atoms): 17 s on one shared H100.", "rev-vdW-DF2 force constants of an adsorbate by finite differences in our DFT code (92 atoms): 1,003 s on 16 vCPUs (AMD EPYC)."]}